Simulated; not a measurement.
{"property": "migration barrier of a dopant or an impurity", "host": "ZnS", "host_structure": "zinc-blende", "guest": "Mo", "defect": "interstitial Mo", "charge": 0, "unpaired_electrons": 0, "choice_of_charge": "A rough first look in r²SCAN tried the charges +4, +3, +2, +1 and 0. This one was taken as the lowest of those over part of the gap. It needn't be the stable one at a given Fermi level.", "definition": "The highest point of the lowest path that was found on which the guest can travel without end in at least one direction, counted from the defect's lowest form (a form is a relaxed local minimum), at a fixed charge and spin. As for diffusion in equilibrium, the path needn't pass through that form, though a guest that starts there has to get out of it first. The guest may take a host atom's site while that atom stays beside it (within 3.3 Å for the lowest form, unless the path has a lower one, and about 4.7 Å on the way, or 0.3 Å more in the larger cell). It leaves out the energy to form the defect, and any trapping at others.", "method": "Plane-wave PAW DFT in our DFT code, on the host's r²SCAN lattice, with the supercell fixed and all atoms free. Forms were relaxed from many starts and joined by climbing-image elastic bands, in r²SCAN at 420 eV, in 64 sites with 2×2×2 k-points. The search then went on from its low forms and hops in 216 sites with one mean-value k-point. In all it took 230 relaxations and 145 bands in r²SCAN. r²SCAN's barrier is from single points on the deciding structures, at 520 eV with 2×2×2 k-points. HSE06's adds to each of those the change from r²SCAN to HSE06 in the 64-site cell, where both relaxed the forms and the bands. HSE06 had no search of its own. The barrier has no spin polarisation. Single points at 420 eV, with the searches' k-points, then tested the lowest form and the highest saddle against r²SCAN's triplet and, if that lay under 2.5 eV above, against a start with opposite spins. Warnings about magnetism can come from those. There is no zero-point, thermal, spin–orbit or added dispersion term.", "known_errors": "Against measured barriers of interstitials, r²SCAN missed 13 in covalent semiconductors, mostly silicon, by 0.11 eV on average (at worst 0.75 too low); 5 of H, Li and He in TiO₂, SnO₂ and In₂O₃ by 0.42 eV on average (at worst 1.15 too low); and 10 loosely measured ones, most in nitrides, by 0.43 eV on average (at worst 1.15 too low). HSE06 did about as well. None was of a halogen or in HfO₂, ZrO₂ or Al₂O₃, and a measured barrier can include trapping or be along a harder direction. The search can miss a lower form or path. A second one, with other random starts and twice the effort, moved 3 of 97 barriers by over 0.1 eV. VASP, on the same structures, came within 0.02 eV of 18 r²SCAN barriers of closed-shell defects in hosts with a gap, on average, and 0.11 at worst.", "doubts": ["Some of these results are doubtful; see the notes after them."], "migration_barrier_eV": {"r2SCAN": 1.91, "HSE06": 2.0}, "r2SCAN_barrier_is_for_travel": "in all three dimensions", "directions": {"about": "These are r²SCAN's as relaxed, and those by extent count from form A. Directions and planes are in the conventional cell, and stand for their equivalents, which together may span more dimensions than one path does. All but the lowest had a lighter search, and so are upper bounds.", "r2SCAN_barriers_by_extent_of_travel_eV": {"in all three dimensions": 1.92}}, "path": {"about": "Structures and energies here are r²SCAN's as relaxed, before the final single points, and energies count from form A. A letter stands for all of a form's copies by symmetry, and a hop may be taken either way. Up to five of the lowest forms are listed, with those on the path. Other atoms than those named may lie well off their sites.", "forms": {"A": {"r2SCAN_energy_eV": 0.0, "is": "Mo between the sites. Nearest to the guest are 4 Zn at 2.54 to 2.57 Å and 6 S at 2.70 Å."}, "B": {"r2SCAN_energy_eV": 0.98, "is": "Mo between the sites. Nearest to the guest are 1 S at 2.21 Å, 3 Zn at 2.52 Å and 3 S at 2.66 to 2.67 Å."}, "C": {"r2SCAN_energy_eV": 1.08, "is": "Mo on a site of Zn, with a displaced Zn atom 2.5 Å from it. Nearest to the guest are 4 S at 2.40 to 2.47 Å and 1 Zn at 2.46 Å."}}, "hops": [{"hop": 1, "between": ["A", "B"], "largest_moves": "Mo by 2.2 Å", "r2SCAN_energies_along_it_eV": [0.0, 0.39, 1.2, 1.92, 1.7, 1.25, 1.08, 0.98], "is_the_highest": true, "its_moments_or_occupations_change_on_the_way": true}], "a_sequence_of_hops_that_repeats": [1, 1], "at_the_highest_saddle": "Nearest to the guest are 2 S at 2.34 Å, 1 Zn at 2.37 Å, 1 S at 2.66 Å and 2 Zn at 2.78 to 2.79 Å."}, "other_spins_with_energies_over_this_lowest_form": [{"unpaired_electrons": 4, "lowest_form_eV": {"r2SCAN": 0.31, "HSE06": 0.34}, "top_of_its_path_eV": {"r2SCAN": 0.73, "HSE06": 0.77}}, {"unpaired_electrons": 2, "lowest_form_eV": {"r2SCAN_in_the_smaller_cell": 0.77}, "top_of_its_path_eV": {"r2SCAN_in_the_smaller_cell": 1.2}}], "r2SCAN_as_relaxed_by_sites_in_the_supercell_eV": {"64": 1.95, "216": 1.92, "64, for the larger cell's form and saddle": 1.94}, "structures": {"about": "The cells are the host's r²SCAN ones. The atoms are those within 4.5 Å of the guest, in Å from it, as r²SCAN relaxed them. The saddle needn't lie beside the lowest form.", "space_group": "F-43m (216)", "conventional_cell_ang": [[5.389, 0.0, 0.0], [0.0, 5.389, 0.0], [0.0, 0.0, 5.389]], "supercell_ang": [[0.0, -16.167, 0.0], [-16.167, 0.0, 0.0], [0.0, 0.0, -16.167]], "lowest_form": ["Mo 0.00 0.00 0.00", "Zn 1.47 1.47 1.47", "Zn -1.48 1.47 -1.48", "Zn -1.48 -1.48 1.47", "Zn 1.47 -1.49 -1.49", "S 2.70 -0.02 -0.02", "S -0.01 2.70 -0.01", "S -0.02 -0.02 2.70", "S 0.01 -0.01 -2.70", "S 0.00 -2.70 0.00", "S -2.70 -0.01 0.00", "Zn -1.35 4.02 1.34", "Zn 1.34 4.02 -1.35", "Zn 4.02 -1.36 1.34", "Zn 4.02 1.34 -1.36", "Zn -1.36 1.34 4.02", "Zn 1.34 -1.36 4.02", "Zn -1.35 -1.35 -4.03", "Zn -4.03 1.34 1.35", "Zn -4.03 -1.35 -1.35", "Zn 1.35 1.34 -4.03", "Zn 1.35 -4.03 1.34", "Zn -1.35 -4.03 -1.35"], "highest_saddle": ["Mo 0.00 0.00 0.00", "S 1.96 0.16 -1.26", "S -1.26 0.16 1.96", "Zn 1.01 1.89 1.01", "S -0.99 -2.26 -0.99", "Zn 0.33 -0.96 -2.59", "Zn -2.59 -0.96 0.33", "S -0.93 2.76 -0.93", "S 1.63 -2.27 1.63", "Zn 3.14 -1.00 0.33", "Zn 0.33 -1.00 3.14", "Zn -2.34 1.64 -2.34", "Zn 0.32 -3.71 0.32", "S -3.84 0.37 -1.06", "S -1.06 0.37 -3.84", "Zn 3.10 1.75 -2.48", "Zn -2.48 1.75 3.10"]}, "notes_on_the_results": {"doubts": ["At the highest saddle the closed shell isn't the lowest electronic state. With opposite spins free to part, and no net moment, a single point is lower in r²SCAN by 0.38 eV; in HSE06, on r²SCAN's structure in the smaller cell, by 0.30 eV; in HSE06, at its own highest saddle in the smaller cell, by 0.30 eV. In r²SCAN a state with two unpaired electrons is 0.61 eV lower than the closed shell. The barrier as calculated is the closed shell's, and so may be too high.", "If the spin changes on the way, to 4 unpaired electrons, the barrier in r²SCAN could be as low as 0.73 eV. The crossing between the spins wasn't calculated.", "If the spin changes on the way, to 4 unpaired electrons, the barrier in HSE06 could be as low as 0.77 eV. The crossing between the spins wasn't calculated.", "If the spin changes on the way, to 2 unpaired electrons, the barrier in r²SCAN in the smaller cell could be as low as 1.20 eV. The crossing between the spins wasn't calculated."]}, "warnings_in_any_run_including_those_set_aside": {"cutoff_below_recommended": "The cutoff of 420 eV is below the recommended 500 eV.", "changed_orbitals": "An atom's p, d or f electrons moved to other orbitals or atoms between two SCF runs.", "neb_electronic_states": "The barrier may be based on energies from two different electronic states.", "neb_end_point": "The last end point is at least 0.208 eV higher than another geometry on the same side of the energy maximum, so the barrier from this end point is underestimated.", "band_order_not_read": "Two electronic states cross at the path's highest point.", "barrier_in_doubt": "The path is highest at an end point, so it has no barrier, to the accuracy of force_tolerance.", "lost_moment": "An atom or the cell lost its initial magnetic moment."}, "run_times": ["a first look at one charge, with several r²SCAN relaxations side by side, in our DFT code (65 atoms): 946 s on 16 vCPUs (AMD EPYC).", "a stretch of the search, which is many r²SCAN relaxations and elastic bands, in our DFT code, 22 runs (65 to 217 atoms): 1,634 to 8,914 s each on 16 vCPUs (AMD EPYC).", "r²SCAN single point, in our DFT code, 12 runs (65 atoms): 24 to 115 s each on 16 vCPUs (AMD EPYC).", "r²SCAN single point, at the higher cutoff and on the finer mesh, in our DFT code, 8 runs (217 atoms): 288 to 735 s each on 16 vCPUs (AMD EPYC).", "relaxations in r²SCAN and then in HSE06, in our DFT code, 3 runs (65 atoms): 175 to 540 s each on 16 vCPUs (AMD EPYC).", "elastic bands in r²SCAN and then in HSE06, with their ends' relaxations, in our DFT code, 5 runs (65 atoms): 1,465 to 2,949 s each on 16 vCPUs (AMD EPYC).", "elastic bands in r²SCAN and then in HSE06, with their ends' relaxations, in our DFT code, 2 runs (65 atoms): 1,384 to 2,078 s each on 32 vCPUs (AMD EPYC, Intel Xeon).", "HSE06 single point, in our DFT code, 2 runs (65 atoms): 333 to 346 s each on 16 vCPUs (AMD EPYC, Intel Xeon).", "r²SCAN single points that test a closed shell against spin-polarised states, in our DFT code (217 atoms): 871 s on 16 vCPUs (AMD EPYC).", "r²SCAN and HSE06 single points that test a closed shell against spin-polarised states, in our DFT code, 2 runs (65 atoms): 1,040 to 1,163 s each on 16 vCPUs (AMD EPYC).", "a stretch of the search, which is many r²SCAN relaxations and elastic bands, in our DFT code, 2 runs (217 atoms): 4,439 to 6,570 s each on 32 vCPUs (AMD EPYC)."]}